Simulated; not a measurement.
{"formula": "Sr2MgNi3Sn4", "space_group": "P-4m2", "property": "Mössbauer parameters", "of": {"nucleus": "119Sn"}, "method": {"name": "r²SCAN", "program": "dft", "known_error": "In our tests its isomer shifts missed 27 measured ones by 0.12 mm/s on average, and its splittings were typically a quarter off, and too large for tin(II)."}, "notes": ["The parameters are for atoms at rest. Velocities are for the γ ray of 23.87 keV. The splitting has the sign of eQVzz, for the excited level's tabulated quadrupole moment Q of −132 mb (Stone, IAEA, INDC(NDS)-0833, 2021). A site's number counts its element's sites in the structure's order.", "The isomer shift is against CaSnO₃ or SnO₂, from the density at the nucleus by a straight line that is fitted to the measured shifts of 27 sites. How well it ranks similar crystals hasn't been tested.", "Spin–orbit coupling is left out, which can move the gradients at and beside Sn. In our tests it moved some heavy elements' by next to nothing, and Bi's in Bi₂Se₃ by over half."], "values": {"sites": {"Sn1": {"isomer_shift_mm_per_s": 1.81, "quadrupole_splitting_mm_per_s": 0.81, "Vzz_1e21_V_per_m2": -9.8, "asymmetry": 0, "Vzz_axis": "along c"}, "Sn2": {"isomer_shift_mm_per_s": 1.8, "quadrupole_splitting_mm_per_s": 0.83, "Vzz_1e21_V_per_m2": -10.0, "asymmetry": 0, "Vzz_axis": "along c"}, "Sn3": {"isomer_shift_mm_per_s": 1.88, "quadrupole_splitting_mm_per_s": 0.38, "Vzz_1e21_V_per_m2": -4.46, "asymmetry": 0.37, "Vzz_axis": "at right angles to c"}}, "mean_isomer_shift_mm_per_s": 1.84}, "structure": {"cell": {"a": 4.517, "c": 10.831}, "sites": [["Sr", "2g", 0, 0.5, 0.2547], ["Mg", "1a", 0, 0, 0], ["Ni", "1b", 0.5, 0.5, 0], ["Ni", "2g", 0, 0.5, 0.6174], ["Sn", "1c", 0.5, 0.5, 0.5], ["Sn", "1d", 0, 0, 0.5], ["Sn", "2g", 0, 0.5, 0.854]], "relaxed_in": "r²SCAN", "starting_structure": "a calculated one from the Alexandria database"}, "ground_state": {"method": "r²SCAN", "program": "dft", "energy_above_hull_meV_per_atom": 75, "magnetic_order": "none"}, "notes_on_the_results": {"notes": ["By Löwdin's projections, Sn1's valence shell holds 1.39 s and 2.86 p electrons, of which the p orbital along the axis of Vzz holds 1.07 electrons, and the two across it 0.90 each on average; Sn2's valence shell holds 1.38 s and 2.85 p electrons, of which the p orbital along the axis of Vzz holds 1.07 electrons, and the two across it 0.89 each on average; Sn3's valence shell holds 1.45 s and 3.39 p electrons, of which the p orbital along the axis of Vzz holds 1.20 electrons, and the two across it 1.09 each on average. These counts move charge from anions to cations, so they compare only between sites with like neighbours, and to about 0.03 electron. In our tests an imbalance of under 0.2 electron followed the gradient poorly. In a few test crystals an s electron was worth about +3.6 mm/s of shift, and a p electron −0.4."]}, "run_times": {"this_property": ["r²SCAN single point with electric field gradients (10 atoms, 1,800 k-points): 32 s on 16 vCPUs (Intel Xeon).", "r²SCAN single point with electric field gradients (10 atoms, 784 k-points): 76 s on 4 vCPUs (Intel Xeon).", "r²SCAN single point (10 atoms, 384 k-points): 58 s on 4 vCPUs (Intel Xeon).", "Together these used 17 vCPU-minutes."]}}